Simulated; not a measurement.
{"formula": "SiC", "space_group": "R3m", "property": "spin–orbit splittings at the band edges", "method": {"name": "r²SCAN with spin–orbit coupling", "program": "dft", "known_error": "In our tests on 11 semiconductors with no atom heavier than tellurium, r²SCAN's split-off energies were typically 5% under the measured ones (in Carrier and Wei, arXiv:cond-mat/0403409), while its gaps are usually too narrow, and its spin splittings have had only one test against measurement (Sakano et al., arXiv:1205.3005)."}, "notes": ["The bands, and so the gap, were made self-consistent with spin–orbit coupling, with no atom moved.", "Coordinates of k are in the reciprocal axes of the conventional cell.", "The remaining notes are on the crystal's structure and ground state.", "The gap in r²SCAN is typically 20 to 30% too narrow, by our tests."], "caution": "The crystal's structure or ground state is in some doubt; see the notes after the results.", "values": {"r²SCAN_gap_without_the_coupling_eV": 2.09, "r²SCAN_gap_with_the_coupling_eV": 2.08, "valence_top_at": "Γ", "conduction_bottom_at": "near k = (0.5, 0, 0)", "valence_spin_splitting_meV": 0, "valence_spin_splitting_coefficient_α_eV_Å": "under 0.05", "conduction_spin_splitting_meV": 0, "conduction_spin_splitting_coefficient_α_eV_Å": "under 0.05"}, "measured": ["The measured band gap is 2.73 eV, the lowest indirect exciton gap, at an unstated temperature, taken here to be of the form with space group R3m (quoted by Adachi, Optical Constants of Crystalline and Amorphous Semiconductors, 1999).", "A measured gap includes the effects of vibrations and of spin–orbit coupling, which usually narrow it, and an optical one is lower again by the exciton's binding. Where the gap is indirect, a value that isn't said to be direct or indirect may be the lowest direct gap.", "Measured: band gap 2.73 eV (24R, 8 K, exciton energy gap).", "Measured: band gap 2.73 eV (24-layer polytype, optical)."], "structure": {"cell": {"a": 3.079, "c": 60.41}, "sites": [["Si", "3a", 0, 0, 0], ["Si", "3a", 0, 0, 0.0834], ["Si", "3a", 0, 0, 0.2083], ["Si", "3a", 0, 0, 0.2917], ["Si", "3a", 0, 0, 0.4584], ["Si", "3a", 0, 0, 0.5833], ["Si", "3a", 0, 0, 0.7084], ["Si", "3a", 0, 0, 0.8333], ["C", "3a", 0, 0, 0.0312], ["C", "3a", 0, 0, 0.1146], ["C", "3a", 0, 0, 0.2395], ["C", "3a", 0, 0, 0.3229], ["C", "3a", 0, 0, 0.4896], ["C", "3a", 0, 0, 0.6147], ["C", "3a", 0, 0, 0.7397], ["C", "3a", 0, 0, 0.8646]], "relaxed_in": "r²SCAN", "starting_structure": "a measured one from the Crystallography Open Database"}, "ground_state": {"method": "r²SCAN", "program": "dft", "energy_above_hull_meV_per_atom": 0, "magnetic_order": "none"}, "notes_on_the_results": {"notes": ["Without the coupling, neither edge is a threefold level that lies clear of the other bands, so no split-off energy is given.", "Spins at the valence edge: the band's two branches lie within 1 meV of each other. Near Γ they have no splitting that is linear in k, or one with a coefficient under 0.05 eV Å.", "Spins at the conduction edge: the band's two branches lie within 1 meV of each other. Near the zone-boundary point k = (0.5, 0, 0.5) they have no splitting that is linear in k, or one with a coefficient under 0.05 eV Å.", "The remaining notes are on the crystal's structure and ground state.", "One structure of this formula that might lie lower, SiC (a second form in space group R3m, with 98 atoms in its primitive cell), went uncalculated, so the energy above the hull may be too low."]}, "run_times": {"this_property": ["r²SCAN+SOC single point with band energies (16 atoms, 64 k-points, with a search for the band edges over many further k-points): 17 s on 16 vCPUs (AMD EPYC)."]}}